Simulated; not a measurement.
{"formula": "Li2Pd3B", "space_group": "P4_332", "property": "sound speeds, the Debye temperature, and rough estimates of the thermal conductivity", "method": {"name": "Christoffel's equation for sound, starting from the crystal as relaxed in r²SCAN+D3", "program": "dft", "in_general": "The elastic constants, from strained cells in the ground state's own method, give the speeds and the Debye temperature. Cahill's model gives the conductivity of a glass, and Slack's formula a rough one for the crystal, with no scattering calculated and the anharmonicity guessed from Poisson's ratio. In our test on 51 measured crystals, with r²SCAN's elastic constants, Slack's was typically off by a factor of 2.6, either way. The ground state's own program gives the stresses. Our own scripts fit the elastic constants to them, and apply the published formulas."}, "structure": {"cell": {"a": 6.726}, "sites": [["Li", "8c", 0.4456, 0.4456, 0.4456], ["Pd", "12d", 0.125, 0.6936, 0.5564], ["B", "4a", 0.125, 0.125, 0.125]], "relaxed_in": "r²SCAN+D3", "starting_structure": "a measured one from the Crystallography Open Database"}, "values": {"longitudinal_sound_speed_of_a_polycrystal_in_km/s": null, "shear_sound_speed_of_a_polycrystal_in_km/s": null, "Debye_mean_of_the_sound_speeds_in_km/s": null, "highest_sound_speed_in_any_direction_in_km/s": null, "lowest_sound_speed_in_any_direction_in_km/s": null, "acoustic_impedance_of_a_polycrystal_in_MRayl": null, "Debye_temperature_from_the_elastic_constants_in_K": null, "least_lattice_thermal_conductivity_at_300_K_by_Cahill's_model_in_W/(m_K)": null, "lattice_thermal_conductivity_at_300_K_by_Slack's_formula_in_W/(m_K)": null}, "notes_on_the_results": {"notes": ["Sound, from the elastic constants by the DFT code's r²SCAN+D3: not settled. Two cells with opposite strains lie on average 1.02 meV per atom lower than they would if their stress were linear in the strain, so the stresses give no reliable elastic constants. That happens where a strain of that size tips the atoms towards another arrangement."]}, "run_times": {"this_calculation": ["r²SCAN+D3 relaxation in a fixed cell for the elastic constants, 3 runs (24 atoms, 10×10×10 k-mesh): from 49 s (3 steps) to 13 min (11 steps) on 16 vCPUs (AMD EPYC), summing to 24 min.", "r²SCAN+D3 single point for the elastic constants (24 atoms, 10×10×10 k-mesh): 15 s on 16 vCPUs (AMD EPYC).", "Together these used 6.5 vCPU-hours."]}}